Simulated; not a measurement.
{"formula": "C12H12Br4N2O4", "space_group": "C2/c", "property": "Bader charges", "method": {"name": "r²SCAN+rVV10, with Bader's analysis of the density", "program": "our DFT code", "known_error": "In our tests on over 100 crystals, our DFT code's and VASP's mean charges of an element differed by 0.01 e in the median, and by about 0.3 e at most, in perchlorates, where our DFT code's match a calculation with all the electrons."}, "notes": ["Sites are numbered by element in the order of the structure's list, and are given only where an element's atoms differ by 0.05 e or more.", "A Bader charge is not an oxidation state: in a salt it's usually smaller, and in an alloy it also counts how the atoms share the space.", "Our own script averages the atoms' charges, and gives any maximum of the density on a bond between two like atoms of a non-metal or metalloid to those atoms.", "The remaining notes are on the crystal's structure and ground state.", "In a crystal of molecules, the gap in r²SCAN+rVV10 was typically 35 to 45% narrower than by G₀W₀ in our tests."], "structure": {"cell": {"a": 21.634, "b": 6.213, "c": 12.705, "beta": 116.03}, "sites": [["C", "8f", 0.0322, 0.0235, 0.2446], ["C", "8f", 0.046, 0.0985, 0.6713], ["C", "8f", 0.1124, 0.1137, 0.6617], ["C", "8f", 0.179, 0.444, 0.6813], ["C", "8f", 0.1902, 0.2848, 0.855], ["C", "8f", 0.241, 0.4724, 0.881], ["H", "8f", 0.1023, 0.1373, 0.5704], ["H", "8f", 0.1416, 0.0357, 0.194], ["H", "8f", 0.1555, 0.3053, 0.8959], ["H", "8f", 0.2172, 0.1309, 0.8819], ["H", "8f", 0.2056, 0.0815, 0.0777], ["H", "8f", 0.2334, 0.4011, 0.4336], ["O", "8f", 0.1636, 0.4795, 0.5785], ["O", "8f", 0.2274, 0.4373, 0.268], ["N", "8f", 0.1533, 0.2936, 0.7282], ["Br", "8f", 0.024, 0.2879, 0.9278], ["Br", "8f", 0.0978, 0.2217, 0.3489]], "relaxed_in": "r²SCAN+rVV10", "starting_structure": "a measured one from the Crystallography Open Database"}, "values": {"mean_charges_e": {"C": 0.55, "H": 0.07, "O": -1.2, "N": -1.26, "Br": -0.03}, "charges_of_unlike_sites_e": {"C1": -0.02, "C2": -0.03, "C3": 0.41, "C4": 2.14, "C5": 0.35, "C6": 0.44, "O1": -1.27, "O2": -1.13}, "mean_basin_volumes_Å3": {"C": 7.6, "H": 6.0, "O": 15.8, "N": 10.9, "Br": 33.9}}, "ground_state": {"method": "r²SCAN+rVV10", "program": "our DFT code", "energy_above_hull_meV_per_atom": 307, "magnetic_order": "none"}, "notes_on_the_results": {"notes": ["The remaining notes are on the crystal's structure and ground state.", "Its volume ends 6% smaller than in the measured structure from which it began. The calculation leaves out thermal and zero-point expansion."]}, "run_times": {"this_property": ["Our DFT code, r²SCAN+rVV10 single point with Bader charges (68 atoms, 60 k-points): 30 s on 16 vCPUs (AMD EPYC)."]}}